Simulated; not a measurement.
{"series": "Core levels after adsorption of the compounds SiX4 on bare NiSi(010), in the setting Pnma, whose b is the shortest axis", "what_changes": "the ligands", "about": "These values are gathered from the members' own records, and the series may have further members that aren't given here. A pair of members is compared in the methods that have both. The methods disagree on it if two put it in opposite orders, each by more than any stated margin, and it's otherwise too close to tell if one is within that margin. Signs are counted likewise. A percentage is null where the mean size is within the margin. Agreement between methods doesn't show that they're right.", "quantities": [{"quantity": "Si 2p3/2 binding energy from the Fermi level, in eV", "methods_and_checks": ["Plane-wave PAW DFT in VASP 6.6.1, as the difference of total energies with and without a core hole, corrected on a surface for the hole's periodic images. Each functional takes the same structure, which r²SCAN+rVV10 in our DFT code relaxed, mostly from a learned potential's proposal. Each element's binding energies are tied to one measured line, so the functionals' agreement on their size shows little, and it's their changes between members that test them. The runs have a frozen core, and on our test molecules r²SCAN's 2p shifts of Al, Si, P and S were on average 6 to 7% larger than all-electron PySCF's, by up to 0.6 eV, and some metals' were off by as large a share or more. A small shift whose initial- and final-state parts nearly cancel can be off by a larger one. A member with unlike atoms of an element gives the sort that its note names. Unless the quantity names an element, that atom can be of another element from one member to the next, as the one that binds comes first. Outside metals each face has its own zero, its vacuum level, so a change of binding energy between faces includes that of their potentials, and spectra wouldn't show it as it stands. Members can differ in their site and coverage, and their own records have the known errors."], "members": [{"member": "SiH4", "note": "2p3/2 of Si in SiH4, bonded to 4 H, and to 2 Ni of the surface; its sort is unchecked against measurements", "r²SCAN": 100.16, "RPBE": 100.19, "PBEsol": 100.19}, {"member": "SiCl4", "note": "2p3/2 of Si in SiCl4, bonded to 4 Cl, and to Si of the surface; its sort is unchecked against measurements", "r²SCAN": 101.96, "RPBE": 101.83, "PBEsol": 101.85}, {"member": "SiBr4", "note": "2p3/2 of Si in SiBr4, bonded to 4 Br; its sort is unchecked against measurements", "r²SCAN": 102.75, "RPBE": 102.49, "PBEsol": 102.53}, {"member": "SiI4", "note": "2p3/2 of Si in SiI4, bonded to 4 I, and to Si of the surface; its own record has a doubt; its sort is unchecked against measurements", "r²SCAN": 100.77, "RPBE": 100.74, "PBEsol": 100.86}, {"member": "Si(OEt)4", "note": "2p3/2 of Si in Si(OEt)4, bonded to 4 O; its sort is unchecked against measurements", "r²SCAN": 103.9, "RPBE": 103.71, "PBEsol": 103.61}], "agreement": {"margin": 0.1, "all methods": {"on_each_member's_sign": {"agree": 5, "disagree": 0}, "on_each_pair's_order": {"agree": 10, "disagree": 0}}, "RPBE against r²SCAN": {"on_each_member's_sign": {"agree": 5, "disagree": 0}, "on_each_pair's_order": {"agree": 10, "disagree": 0}, "mean_difference": -0.116, "mean_absolute_difference_as_percent_of_the_mean_size": 0.1, "mean_absolute_difference_in_changes_between_members_as_percent_of_their_mean_size": 7.8}, "PBEsol against r²SCAN": {"on_each_member's_sign": {"agree": 5, "disagree": 0}, "on_each_pair's_order": {"agree": 10, "disagree": 0}, "mean_difference": -0.1, "mean_absolute_difference_as_percent_of_the_mean_size": 0.1, "mean_absolute_difference_in_changes_between_members_as_percent_of_their_mean_size": 10.7}}}, {"quantity": "shift of the named atom's line from the free molecule's, in eV", "methods_and_checks": ["Plane-wave PAW DFT in VASP 6.6.1, as the difference of total energies with and without a core hole, corrected on a surface for the hole's periodic images. Each functional takes the same structure, which r²SCAN+rVV10 in our DFT code relaxed, mostly from a learned potential's proposal. Each element's binding energies are tied to one measured line, so the functionals' agreement on their size shows little, and it's their changes between members that test them. The runs have a frozen core, and on our test molecules r²SCAN's 2p shifts of Al, Si, P and S were on average 6 to 7% larger than all-electron PySCF's, by up to 0.6 eV, and some metals' were off by as large a share or more. A small shift whose initial- and final-state parts nearly cancel can be off by a larger one. A member with unlike atoms of an element gives the sort that its note names. Unless the quantity names an element, that atom can be of another element from one member to the next, as the one that binds comes first. Outside metals each face has its own zero, its vacuum level, so a change of binding energy between faces includes that of their potentials, and spectra wouldn't show it as it stands. Members can differ in their site and coverage, and their own records have the known errors."], "members": [{"member": "SiH4", "note": "2p3/2 of Si in SiH4, bonded to 4 H, and to 2 Ni of the surface; counted from free SiH4's Si bonded to 4 H; its sort is unchecked against measurements", "r²SCAN": -2.22, "RPBE": -2.37, "PBEsol": -2.18}, {"member": "SiCl4", "note": "2p3/2 of Si in SiCl4, bonded to 4 Cl, and to Si of the surface; counted from free SiCl4's Si bonded to 4 Cl; its sort is unchecked against measurements", "r²SCAN": -3.52, "RPBE": -3.54, "PBEsol": -3.4}, {"member": "SiBr4", "note": "2p3/2 of Si in SiBr4, bonded to 4 Br; counted from free SiBr4's Si bonded to 4 Br; its sort is unchecked against measurements", "r²SCAN": -2.18, "RPBE": -2.3, "PBEsol": -2.21}, {"member": "SiI4", "note": "2p3/2 of Si in SiI4, bonded to 4 I, and to Si of the surface; counted from free SiI4's Si bonded to 4 I; its own record has a doubt; its sort is unchecked against measurements", "r²SCAN": -3.3, "RPBE": -3.23, "PBEsol": -3.12}, {"member": "Si(OEt)4", "note": "2p3/2 of Si in Si(OEt)4, bonded to 4 O; counted from free Si(OEt)4's Si bonded to 4 O; its sort is unchecked against measurements", "r²SCAN": 1.12, "RPBE": 0.94, "PBEsol": 0.99}], "agreement": {"margin": 0.1, "all methods": {"on_each_member's_sign": {"agree": 5, "disagree": 0}, "on_each_pair's_order": {"agree": 9, "disagree": 0, "too_close_to_tell": 1}}, "RPBE against r²SCAN": {"on_each_member's_sign": {"agree": 5, "disagree": 0}, "on_each_pair's_order": {"agree": 9, "disagree": 0, "too_close_to_tell": 1}, "mean_difference": -0.08, "mean_absolute_difference_as_percent_of_the_mean_size": 4.4, "mean_absolute_difference_in_changes_between_members_as_percent_of_their_mean_size": 6.1}, "PBEsol against r²SCAN": {"on_each_member's_sign": {"agree": 5, "disagree": 0}, "on_each_pair's_order": {"agree": 9, "disagree": 0, "too_close_to_tell": 1}, "mean_difference": 0.036, "mean_absolute_difference_as_percent_of_the_mean_size": 4.1, "mean_absolute_difference_in_changes_between_members_as_percent_of_their_mean_size": 7.4}}}, {"quantity": "shift from the substrate's own line, of a surface atom that the species has changed, in eV", "methods_and_checks": ["Plane-wave PAW DFT in VASP 6.6.1, as the difference of total energies with and without a core hole, corrected on a surface for the hole's periodic images. Each functional takes the same structure, which r²SCAN+rVV10 in our DFT code relaxed, mostly from a learned potential's proposal. Each element's binding energies are tied to one measured line, so the functionals' agreement on their size shows little, and it's their changes between members that test them. The runs have a frozen core, and on our test molecules r²SCAN's 2p shifts of Al, Si, P and S were on average 6 to 7% larger than all-electron PySCF's, by up to 0.6 eV, and some metals' were off by as large a share or more. A small shift whose initial- and final-state parts nearly cancel can be off by a larger one. A member with unlike atoms of an element gives the sort that its note names. Unless the quantity names an element, that atom can be of another element from one member to the next, as the one that binds comes first. Outside metals each face has its own zero, its vacuum level, so a change of binding energy between faces includes that of their potentials, and spectra wouldn't show it as it stands. Members can differ in their site and coverage, and their own records have the known errors."], "members": [{"member": "SiH4", "note": "2p3/2 of surface Ni bonded to H and 5 Si, and to Si of the species; its sort is unchecked against measurements", "r²SCAN": -0.51, "RPBE": -0.48, "PBEsol": -0.46}, {"member": "SiCl4", "note": "2p3/2 of surface Ni bonded to 4 Si, and to Cl of the species; its sort is unchecked against measurements", "r²SCAN": -0.88, "RPBE": -0.85, "PBEsol": -0.83}, {"member": "SiBr4", "note": "2p3/2 of surface Ni bonded to 4 Si, and to Br of the species; its sort is unchecked against measurements", "r²SCAN": -0.84, "RPBE": -0.81, "PBEsol": -0.79}, {"member": "SiI4", "note": "2p3/2 of surface Ni bonded to 4 Si, and to I of the species; its own record has a doubt; its sort is unchecked against measurements", "r²SCAN": -0.75, "RPBE": -0.72, "PBEsol": -0.71}, {"member": "Si(OEt)4", "note": "2p3/2 of surface Ni bonded to 4 Si, and to O of the species; its sort is unchecked against measurements", "r²SCAN": -0.84, "RPBE": -0.83, "PBEsol": -0.82}], "agreement": {"margin": 0.1, "all methods": {"on_each_member's_sign": {"agree": 5, "disagree": 0}, "on_each_pair's_order": {"agree": 5, "disagree": 0, "too_close_to_tell": 5}}, "RPBE against r²SCAN": {"on_each_member's_sign": {"agree": 5, "disagree": 0}, "on_each_pair's_order": {"agree": 5, "disagree": 0, "too_close_to_tell": 5}, "mean_difference": 0.026, "mean_absolute_difference_as_percent_of_the_mean_size": 3.4, "mean_absolute_difference_in_changes_between_members_as_percent_of_their_mean_size": 4.8}, "PBEsol against r²SCAN": {"on_each_member's_sign": {"agree": 5, "disagree": 0}, "on_each_pair's_order": {"agree": 5, "disagree": 0, "too_close_to_tell": 5}, "mean_difference": 0.042, "mean_absolute_difference_as_percent_of_the_mean_size": 5.5, "mean_absolute_difference_in_changes_between_members_as_percent_of_their_mean_size": 8.4}}}]}